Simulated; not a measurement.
{"material": "amorphous Hf₀.₆P₀.₄O₁.₆N₀.₄ on 4H-SiC", "family": "amorphous insulators on GaN and silicon carbide", "design": {"channel": "4H-SiC", "host": "Hf", "guest": "P", "share": 0.4, "nitrogen": 0.2}, "what": "one cell of amorphous Hf₀.₆P₀.₄O₁.₆N₀.₄", "formula": "Hf21N14O56P14", "method": "Quenched from the melt with the learned potential PET-MAD, which also gave the vibrations, and relaxed with its cell in r²SCAN (our DFT code). The gap with vibrations is from one snapshot, so its difference from the gap at rest is noisy. A gap is at Γ. It passes over one filled level for every 20 anions, and up to as many empty ones that are spread over fewer than ten atoms. The optical permittivity is from r²SCAN in VASP.", "check_against_measurements": {"summary": "Barriers for holes were compared with 18 photoemission values from three groups, mostly of simple oxides on GaN. A change of insulator within one group's values was 0.63 eV off, against 1.03 eV for predicting no change, but among the metal oxides alone it was hardly better than predicting no change. Barriers for electrons failed the same check (1.6 eV off, no better than no change), and oxynitrides, the interface's own dipole and the other properties are unchecked.", "properties": {"barrier for holes": {"bar": "missed, with an error in a change of 0.63 eV, where 0.5 was allowed and predicting no change gives 1.03", "least_change_taken_as_resolved": "0.65 eV"}}, "failed": {"barrier for electrons": "an error in a change of 1.63 eV, against a bar of 0.50 and 1.60 for predicting no change"}}, "known_limit": "Against 12 measured cases on GaN and SiC, ten of this method's conduction edges were within about 0.8 eV, as often high as low. MgO's was about 3 eV too low, and that of an oxide of Al and Ti 1.5 eV too high. So a change in the barrier for electrons between insulators was no better than predicting none.", "caveats": ["By our own rule, a cell is partly crystallised if its cations' strongest Bragg peak is over half a perfect crystal's. Glassy ones have 0.15 to 0.4 of it, and some lie between.", "The hybrid's gaps of these glasses can miss those of real films by about 2 eV either way. Silica's is 9.9 eV against a measured 8.9 (Afanas'ev and Stesmans, 2000), and MgO's barriers on GaN are 2.3 eV for holes and 0.1 for electrons, against a measured 1.2 and 2.8 (Supardan and colleagues, 2019)."], "quench_ps": 13.8, "partly_crystallised": false, "density_g_cm3": 5.742, "optical_permittivity_zz": 3.361, "gap_ev": {"r2scan": 4.25, "hse06": 5.284, "dielectric_dependent_pbe0": 6.485, "dielectric_dependent_pbe0_with_vibrations": 6.239}, "cations": {"Hf": {"anions_around": 6.0, "median_bond_angstrom": 2.104}, "P": {"anions_around": 3.857, "median_bond_angstrom": 1.562}}, "largest_force_left_ev_angstrom": 0.032, "structure_from_learned_potential": {"lattice_angstrom": [[11.522, 0.0, 0.0], [0.0, 11.522, 0.0], [0.0, 0.0, 11.522]], "sites_fractional": [["O", 0.0529, 0.807, 0.8331], ["O", 0.1793, 0.9479, 0.6554], ["O", 0.9456, 0.6217, 0.9233], ["O", 0.3087, 0.5325, 0.0967], ["N", 0.6257, 0.9293, 0.7354], ["O", 0.0352, 0.057, 0.829], ["O", 0.7624, 0.8746, 0.0655], ["P", 0.2415, 0.835, 0.6242], ["P", 0.9477, 0.1148, 0.75], ["O", 0.8295, 0.1677, 0.3659], ["Hf", 0.6579, 0.2603, 0.597], ["O", 0.557, 0.9217, 0.1498], ["N", 0.6367, 0.3184, 0.4236], ["P", 0.7487, 0.0665, 0.3978], ["P", 0.3752, 0.2985, 0.668], ["O", 0.7263, 0.7198, 0.2836], ["Hf", 0.6339, 0.7675, 0.1044], ["O", 0.6807, 0.0931, 0.5133], ["O", 0.4587, 0.2051, 0.3436], ["O", 0.3836, 0.2884, 0.0191], ["Hf", 0.2869, 0.3686, 0.8905], ["Hf", 0.4763, 0.045, 0.2525], ["Hf", 0.3238, 0.7972, 0.3974], ["O", 0.4417, 0.4193, 0.3564], ["N", 0.2642, 0.3796, 0.6984], ["N", 0.4493, 0.32, 0.7898], ["Hf", 0.7636, 0.919, 0.6117], ["O", 0.5857, 0.5438, 0.527], ["O", 0.2725, 0.6428, 0.3087], ["N", 0.1793, 0.7625, 0.5207], ["Hf", 0.0945, 0.6723, 0.2572], ["O", 0.0167, 0.7913, 0.3725], ["O", 0.5445, 0.5114, 0.8657], ["O", 0.2356, 0.2, 0.8893], ["P", 0.9637, 0.4895, 0.461], ["N", 0.0563, 0.5935, 0.4329], ["Hf", 0.2003, 0.8309, 0.9078], ["N", 0.6326, 0.3237, 0.9335], ["O", 0.6522, 0.3868, 0.72], ["Hf", 0.9491, 0.6943, 0.7658], ["N", 0.2081, 0.8456, 0.2589], ["O", 0.1223, 0.4954, 0.2023], ["O", 0.2699, 0.9874, 0.8729], ["P", 0.0449, 0.727, 0.4859], ["Hf", 0.2419, 0.5601, 0.7001], ["Hf", 0.4384, 0.6163, 0.9797], ["Hf", 0.6988, 0.0251, 0.0909], ["O", 0.3643, 0.5648, 0.5694], ["O", 0.4846, 0.0548, 0.8652], ["O", 0.6241, 0.1501, 0.7286], ["P", 0.2255, 0.9298, 0.1577], ["O", 0.0785, 0.5857, 0.7111], ["Hf", 0.7962, 0.2451, 0.9649], ["P", 0.5689, 0.3857, 0.8245], ["O", 0.506, 0.4778, 0.1174], ["O", 0.3287, 0.1709, 0.6648], ["O", 0.9611, 0.756, 0.5826], ["O", 0.4798, 0.6884, 0.1562], ["N", 0.8494, 0.5389, 0.5175], ["O", 0.7605, 0.609, 0.791], ["O", 0.6892, 0.0634, 0.9151], ["O", 0.7005, 0.7638, 0.5627], ["P", 0.6055, 0.0436, 0.8078], ["Hf", 0.369, 0.1119, 0.9804], ["O", 0.8137, 0.816, 0.7467], ["O", 0.3178, 0.5448, 0.8582], ["O", 0.936, 0.4097, 0.3542], ["O", 0.2598, 0.7583, 0.7334], ["O", 0.5093, 0.6914, 0.6634], ["O", 0.6645, 0.0538, 0.2918], ["Hf", 0.7223, 0.6305, 0.4573], ["P", 0.4964, 0.3125, 0.4178], ["N", 0.7362, 0.6126, 0.0914], ["O", 0.1508, 0.4419, 0.9866], ["O", 0.8307, 0.1328, 0.0863], ["O", 0.9206, 0.6293, 0.2213], ["O", 0.8653, 0.1947, 0.8146], ["O", 0.1419, 0.9134, 0.0571], ["P", 0.1708, 0.5291, 0.0844], ["O", 0.1331, 0.6579, 0.0721], ["N", 0.0368, 0.3964, 0.5458], ["Hf", 0.1959, 0.0944, 0.7525], ["O", 0.7423, 0.5165, 0.2967], ["P", 0.4813, 0.6235, 0.5522], ["O", 0.4184, 0.9313, 0.3564], ["O", 0.5288, 0.1363, 0.0958], ["O", 0.5805, 0.7312, 0.9356], ["O", 0.7068, 0.3089, 0.1658], ["O", 0.8084, 0.9538, 0.4313], ["Hf", 0.6495, 0.7425, 0.7662], ["Hf", 0.7782, 0.3346, 0.3174], ["P", 0.9728, 0.2935, 0.5972], ["Hf", 0.412, 0.5585, 0.2481], ["O", 0.357, 0.8607, 0.5652], ["Hf", 0.551, 0.3173, 0.0887], ["O", 0.4699, 0.6878, 0.4305], ["O", 0.3379, 0.7495, 0.9661], ["N", 0.4693, 0.3039, 0.5587], ["O", 0.8425, 0.2783, 0.5867], ["O", 0.8822, 0.0349, 0.67], ["Hf", 0.8076, 0.5408, 0.9451], ["O", 0.8769, 0.3886, 0.9778], ["P", 0.7898, 0.6172, 0.2165], ["N", 0.0366, 0.1975, 0.6706], ["N", 0.3193, 0.0279, 0.1403]]}, "structure_after_r2scan": {"lattice_angstrom": [[11.579, 0.159, -0.143], [0.159, 11.7, -0.092], [-0.143, -0.092, 11.263]], "sites_fractional": [["O", 0.0526, 0.7995, 0.8412], ["O", 0.1748, 0.945, 0.658], ["O", 0.9377, 0.6074, 0.919], ["O", 0.3069, 0.534, 0.0925], ["N", 0.6301, 0.9351, 0.7321], ["O", 0.0463, 0.0572, 0.8327], ["O", 0.7591, 0.8683, 0.0637], ["P", 0.2399, 0.8346, 0.6222], ["P", 0.9516, 0.1146, 0.7583], ["O", 0.8324, 0.1684, 0.3708], ["Hf", 0.659, 0.2597, 0.6002], ["O", 0.5585, 0.9207, 0.1503], ["N", 0.6373, 0.3194, 0.422], ["P", 0.7557, 0.0684, 0.4007], ["P", 0.3749, 0.2997, 0.6634], ["O", 0.7261, 0.7151, 0.2821], ["Hf", 0.6312, 0.7675, 0.1024], ["O", 0.6865, 0.0954, 0.5162], ["O", 0.4618, 0.2076, 0.3369], ["O", 0.383, 0.2897, 0.0208], ["Hf", 0.2864, 0.3699, 0.8881], ["Hf", 0.4779, 0.0413, 0.2551], ["Hf", 0.3236, 0.8012, 0.3921], ["O", 0.4403, 0.4187, 0.3525], ["N", 0.2644, 0.383, 0.6909], ["N", 0.4486, 0.3226, 0.7887], ["Hf", 0.7713, 0.9175, 0.6145], ["O", 0.5904, 0.5446, 0.5273], ["O", 0.2692, 0.6486, 0.3034], ["N", 0.1794, 0.76, 0.5181], ["Hf", 0.0896, 0.6667, 0.254], ["O", 0.0139, 0.7841, 0.3688], ["O", 0.5474, 0.5073, 0.8732], ["O", 0.2388, 0.2046, 0.8834], ["P", 0.9657, 0.4902, 0.4652], ["N", 0.0581, 0.5896, 0.437], ["Hf", 0.2032, 0.8415, 0.8995], ["N", 0.6248, 0.3151, 0.9429], ["O", 0.6552, 0.3826, 0.73], ["Hf", 0.9497, 0.6916, 0.7688], ["N", 0.2048, 0.8568, 0.2596], ["O", 0.1267, 0.4918, 0.2006], ["O", 0.2768, 0.9944, 0.8702], ["P", 0.0449, 0.724, 0.4863], ["Hf", 0.2438, 0.5608, 0.6924], ["Hf", 0.4358, 0.6184, 0.9779], ["Hf", 0.7016, 0.0202, 0.0944], ["O", 0.3704, 0.5624, 0.5655], ["O", 0.4854, 0.0588, 0.8617], ["O", 0.6227, 0.1536, 0.7298], ["P", 0.2257, 0.9375, 0.1572], ["O", 0.0822, 0.5895, 0.7087], ["Hf", 0.7913, 0.2423, 0.9788], ["P", 0.5675, 0.3817, 0.8312], ["O", 0.5038, 0.4758, 0.1201], ["O", 0.3274, 0.1755, 0.6569], ["O", 0.9626, 0.7599, 0.5832], ["O", 0.48, 0.6867, 0.1566], ["N", 0.8527, 0.546, 0.5195], ["O", 0.7509, 0.6133, 0.7809], ["O", 0.6898, 0.0659, 0.9179], ["O", 0.6991, 0.768, 0.5607], ["P", 0.6061, 0.0479, 0.8068], ["Hf", 0.3714, 0.1141, 0.9816], ["O", 0.8159, 0.8156, 0.7513], ["O", 0.3195, 0.5446, 0.8542], ["O", 0.9379, 0.4088, 0.3571], ["O", 0.2632, 0.7595, 0.7327], ["O", 0.5076, 0.6962, 0.6587], ["O", 0.6698, 0.0528, 0.2928], ["Hf", 0.7215, 0.6321, 0.4567], ["P", 0.4978, 0.3134, 0.4141], ["N", 0.7317, 0.6096, 0.0846], ["O", 0.149, 0.4445, 0.9786], ["O", 0.831, 0.1245, 0.0955], ["O", 0.9174, 0.619, 0.2197], ["O", 0.8705, 0.1918, 0.8283], ["O", 0.1436, 0.924, 0.0514], ["P", 0.1698, 0.5284, 0.081], ["O", 0.1252, 0.6537, 0.0716], ["N", 0.0333, 0.3963, 0.556], ["Hf", 0.2002, 0.0981, 0.7465], ["O", 0.7412, 0.5136, 0.2943], ["P", 0.4833, 0.6218, 0.5486], ["O", 0.4254, 0.9263, 0.3561], ["O", 0.5273, 0.1328, 0.0983], ["O", 0.5721, 0.7324, 0.9312], ["O", 0.7111, 0.3031, 0.1662], ["O", 0.8184, 0.9572, 0.4337], ["Hf", 0.6479, 0.7502, 0.7622], ["Hf", 0.7806, 0.3342, 0.3214], ["P", 0.9695, 0.2964, 0.6046], ["Hf", 0.4116, 0.5618, 0.2492], ["O", 0.3523, 0.8642, 0.5637], ["Hf", 0.5455, 0.3142, 0.0996], ["O", 0.4683, 0.6817, 0.4227], ["O", 0.3282, 0.7498, 0.9702], ["N", 0.4707, 0.304, 0.5562], ["O", 0.8394, 0.2859, 0.5931], ["O", 0.8842, 0.0352, 0.6774], ["Hf", 0.797, 0.5344, 0.9341], ["O", 0.8664, 0.3858, 0.979], ["P", 0.7873, 0.6107, 0.2129], ["N", 0.0335, 0.1964, 0.6742], ["N", 0.3206, 0.0309, 0.142]]}, "run_times": ["r²SCAN and HSE06 on the channel's crystal in our DFT code (8 atoms): 8 s on 16 vCPUs (Intel Xeon).", "melt, quench and vibrations of the glass with PET-MAD, 6 runs (105 atoms): 965 to 1,811 s each on 4 vCPUs (AMD EPYC, Intel Xeon).", "r²SCAN relaxation of the glass in our DFT code, 6 runs (105 atoms): 130 to 598 s each on 16 vCPUs (AMD EPYC, Intel Xeon).", "levels of the glass in our DFT code, once with HSE06 and twice with dielectric-dependent PBE0, 6 runs (105 atoms): 402 to 1,200 s each on 16 vCPUs (AMD EPYC, Intel Xeon).", "melt and quench of the insulator on the channel with PET-MAD, 10 runs (284 atoms): 793 to 1,548 s each on 16 vCPUs (AMD EPYC, Intel Xeon).", "r²SCAN relaxation of the stack in our DFT code, 10 runs (380 atoms): 249 to 449 s each on 16 vCPUs (AMD EPYC, Intel Xeon)."]}